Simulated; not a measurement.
{"formula": "Na2CeMnS4", "space_group": "Imma", "property": "refractive index and optical absorption", "method": {"name": "r²SCAN by independent particles, moved to HSE06's gap, without excitons, local fields, phonons or spin–orbit coupling", "program": "dft", "known_error": "We have no test on magnets, and in our tests on 54 other crystals with direct gaps over 1.2 eV, it missed the refractive index measured below the gap by 3% on average."}, "notes": ["HSE06 can hold up moments and open a false gap in a compound that is really a metal, as many with one d electron or a mixed valence are.", "The onsets share the error of HSE06's gap. In our tests on eight chalcogenides of divalent manganese, HSE06 missed the measured gap by 0.3 eV on average, and was about 1 eV too narrow in the one oxide.", "The remaining notes are on the crystal's structure and ground state.", "r²SCAN leaves the 4f electron of trivalent Ce at the Fermi level, which can make an insulator a metal. A partly filled 4f shell has several states in r²SCAN, and a calculation can end in one that is up to 0.1 eV per atom above the lowest.", "r²SCAN can choose the wrong magnetic order, or give one to a crystal that really has none."], "caution": "Some of these results are doubtful; see the notes after them.", "structure": {"cell": {"a": 7.72, "b": 8.07, "c": 11.03}, "sites": [["Na", "4a", 0, 0, 0], ["Na", "4c", 0.25, 0.25, 0.25], ["Ce", "4b", 0, 0, 0.5], ["Mn", "4d", 0.25, 0.25, 0.75], ["S", "8h", 0, 0.0281, 0.7437], ["S", "8i", 0.2404, 0.25, 0.507]], "relaxed_in": "r²SCAN", "starting_structure": "a calculated one from the Alexandria database"}, "values": {"refractive_index_at_long_wavelengths": 2.51, "electronic_permittivity": 6.31, "refractive_index_at_589_nm": 2.49, "refractive_index_at_589_nm_by_polarisation": {"along a": 2.49, "along b": 2.3, "along c": 2.67}, "birefringence_at_long_wavelengths": 0.175, "birefringence_at_589_nm": 0.367, "abbe_number": null, "onset_of_direct_absorption_at_1_per_μm_eV": 1.49, "onset_above_band_gap_eV": 0.11, "onset_of_direct_absorption_at_10_per_μm_eV": 1.84, "direct_absorption_at_589_nm_per_μm": 20, "efficiency_of_an_ideal_solar_cell_0.5_μm_thick_by_direct_absorption_percent": 29.3}, "ground_state": {"method": "r²SCAN", "program": "dft", "energy_above_hull_meV_per_atom": 33, "magnetic_order": "antiferromagnetic"}, "notes_on_the_results": {"notes": ["Every transition is moved up by 1.00 eV, which makes the least direct gap 1.39 eV, as in HSE06. That is also its band gap, to within 0.02 eV.", "The transition across r²SCAN's least direct gap is forbidden or nearly so: its Kane energy 2|p|²/m is under 0.01 eV. No transition at that point up to 3.0 eV higher has a mean Kane energy of 1 eV.", "Some polarisation reaches 1 per μm at 1.42 eV, and at 1.58 eV all of them do, a spread of 0.16 eV. By axis, it is first reached at 1.48 eV along a, 1.42 eV along b and 1.58 eV along c. In between, the strongest absorption falls back to 1.4 per μm, at 1.49 eV.", "Up to 8 eV, the mean ε₂, smoothed by 0.1 eV, has peaks of 4.5 at 2.0 eV, 4.3 at 3.9 eV and 5.4 at 5.0 eV.", "Light of 589 nm lies above the direct gap, so the index there is the real part of a complex one, which we haven't tested and which can change fast with the wavelength. The mean index doesn't rise from 656 nm to 486, where it is 3.04 and 2.32, so it has no Abbe number.", "Sunlight (AM1.5G) offers 33.9 mA/cm² above the band gap of 1.37 eV, of which a film 500 nm thick on a mirror, with no reflection at its front, absorbs 29.6. With only the radiative loss of a perfect absorber with that gap, a film's efficiency would be 29.3%. That is as uncertain as the absorption near the edge.", "The shift exceeds the gap that it corrects, so the strength of the absorption near the edge is uncertain. Where that absorption is strong, the index is uncertain too, even at long wavelengths. In a magnet one shift for all transitions is crude, and those within an ion's own shell, which colour many such crystals, are missing. r²SCAN misplaces the f levels of Ce, so the transitions from or to them are unreliable.", "The remaining notes are on the crystal's structure and ground state.", "Without a U, the gap in r²SCAN of a compound with moments on an open d shell can be several times too narrow.", "Its Ce comes out tetravalent, with no moment, which is doubtful in a compound without N, O, F or Cl: in our tests Ce was trivalent in all 30 such compounds that had a gap and a measured structure, though most of their formulas ask for that. So the real crystal, if it exists, may have moments on Ce, and then a narrower gap or none, whatever the method's usual error."]}, "run_times": {"this_property": ["HSE06 single point with band energies (32 atoms, 18 k-points, bands at 6 k-points, spin-polarised): 14 min on 32 vCPUs (Intel Xeon).", "r²SCAN single point with independent-particle optics, 2 runs (32 atoms, 64 k-points, spin-polarised): 2.7 min (1 k-point for the optics, 107 empty bands) and 66 min (197 empty bands, k·p interpolation between the k-points) on 16 vCPUs (Intel Xeon).", "Together these used 26 vCPU-hours."]}}